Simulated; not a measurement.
{"formula": "FeH2P2O7", "space_group": "C2/c", "property": "effective masses", "method": {"name": "r²SCAN+U without spin–orbit coupling or phonons, as the bare bands' conductivity masses, averaged over each edge's carriers at 300 K", "program": "The DFT code and BoltzTraP2 26.3.1"}, "notes": ["A carrier's mass is the harmonic mean over directions.", "The distance to the next band is the least at one k-point, among the states within 0.1 eV of the edge.", "The moments are held in their order, which a real crystal may have lost at 300 K. Another order, even of nearly the same energy, can halve or double a heavy mass.", "Values are capped at 50 mₑ. A heavier mass is only rough, and the interpolation's noise can make it far too light.", "These masses can depend strongly on the U, and with the same U two codes differed by a quarter in one of our tests. Real carriers in such a crystal may hop as small polarons, which are left out.", "The remaining notes are on the crystal's structure and ground state.", "In our tests on oxides, the gap in r²SCAN with a U missed measured ones by 0.5 eV on average, and was about as often too wide as too narrow.", "r²SCAN+U can choose the wrong magnetic order, or give one to a crystal that really has none."], "caution": "Some of these results are doubtful; see the notes after them.", "values": {"electron_mass_mₑ": "over 50", "electron_masses_by_direction_mₑ": {"at 3° from c": 35, "at 3° from the normal to the bc plane": "over 50", "along b": "over 50"}, "electron_density_of_states_mass_mₑ": 21, "effective_density_of_conduction_states_at_300_K_per_cm3": 2.5e+21, "distance_to_the_next_conduction_band_of_its_spin_eV": 0.0, "hole_mass_mₑ": "over 50", "hole_masses_by_direction_mₑ": {"at 3° from c": "over 50", "at 3° from the normal to the bc plane": "over 50", "along b": "over 50"}, "hole_density_of_states_mass_mₑ": 28, "effective_density_of_valence_states_at_300_K_per_cm3": 3.8e+21, "distance_to_the_next_valence_band_of_its_spin_eV": 0.0}, "structure": {"cell": {"a": 7.083, "b": 7.772, "c": 9.314, "beta": 101.14}, "sites": [["Fe", "4a", 0, 0, 0], ["H", "8f", 0.1978, 0.2974, 0.1388], ["P", "8f", 0.1697, 0.3739, 0.6865], ["O", "4e", 0, 0.5341, 0.25], ["O", "8f", 0.0955, 0.216, 0.6046], ["O", "8f", 0.177, 0.1758, 0.1725], ["O", "8f", 0.2486, 0.0138, 0.8945]], "relaxed_in": "r²SCAN+U (U = 2.5 eV on Fe)", "starting_structure": "a guess, made by putting other elements into another crystal's structure, and relaxing or resizing it with learned potentials"}, "ground_state": {"method": "r²SCAN+U", "program": "dft", "energy_above_hull_meV_per_atom": 0, "magnetic_order": "antiferromagnetic"}, "notes_on_the_results": {"notes": ["Electrons: 34.7 mₑ at 3° from c, 320 at 3° from the normal to the bc plane and 370 along b, with a harmonic mean of 87. Their density-of-states mass, with all bands and valleys, is 21.2 mₑ. At the edge's own wavevector, the next band of its spin lies 0.06 eV higher. Among the states within 0.1 eV of the edge, that vertical distance falls to zero.", "Holes: 62 mₑ at 3° from c, 670 at 3° from the normal to the bc plane and 1700 along b, with a harmonic mean of 160. Their density-of-states mass, with all bands and valleys, is 28.2 mₑ. At the edge's own wavevector, the next band of its spin lies 0.04 eV lower. Among the states within 0.1 eV of the edge, that vertical distance falls to zero.", "The magnetic cell is twice as large as the crystal's primitive cell. That folds the bands, so the next band can be the same one, brought from another wavevector.", "The interpolation failed our checks on a uniform k-mesh of 120 points, so these masses are from one of 300, with any finer points near the band edges.", "A check of the slopes at some points suggests that the interpolation makes the electrons about 9% too heavy.", "A check of the slopes at some points suggests that the interpolation makes the holes about 9% too heavy."], "on_the_method": {"known_error": "We have no test on magnets or on bands as narrow as its electrons' and holes', whose masses depend strongly on the functional and the U, and whose real carriers often hop as small polarons."}}, "run_times": {"this_property": ["r²SCAN+U single point with band energies, 8 runs (48 atoms, 72 k-points, spin-polarised): from 32 s (bands at 41 k-points) to 10 min (bands at 320 k-points) on 16 vCPUs, summing to 22 min.", "BoltzTraP2, band interpolation and Boltzmann transport, 2 runs (48 atoms, 14 bands): 6 s (45 irreducible k-points) and 6 s (181 irreducible k-points) on 4 vCPUs (AMD EPYC).", "Together these used 5.8 vCPU-hours."]}}